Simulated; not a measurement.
{"formula": "MnAgZn4", "space_group": "P4/mmm", "property": "plasma frequency and Fermi velocity", "method": {"name": "r²SCAN", "program": "The DFT code and BoltzTraP2 26.3.1", "known_error": "In our tests on 28 metals, its plasma frequencies missed the measured ones by 13% in the median and were mostly too high, most of all in the magnets Fe and FeSn, at 1.7 and 2.6 times the measured."}, "notes": ["BoltzTraP2 interpolated the bands from 1932 irreducible k-points. The sums over the Fermi surface are at 300 K, without spin–orbit coupling. The plasma frequency is Drude's, unscreened. All electrons are taken to have one mean free path λ, which isn't calculated. Correlations that make electrons heavier are left out.", "These are the figures of the magnetic order that is given, and can change much with that order.", "The remaining notes are on the crystal's structure and ground state.", "r²SCAN can give a metal moments that are too large, or that the real one lacks, and can choose the wrong order."], "caution": "The crystal's structure or ground state is in some doubt; see the notes after the results.", "values": {"plasma_frequency_eV": 6.44, "rms_fermi_velocity_1e5_m_per_s": 8.4, "resistivity_times_mean_free_path_1e-16_ohm_m2": 11.4, "lowest_plasma_frequency_eV": 6.12, "highest_plasma_frequency_eV": 6.59, "resistivity_times_mean_free_path_along_best_axis_1e-16_ohm_m2": 10.7, "resistivity_times_mean_free_path_along_worst_axis_1e-16_ohm_m2": 13.2}, "structure": {"cell": {"a": 2.838, "c": 10.904}, "sites": [["Mn", "1a", 0, 0, 0], ["Ag", "1d", 0.5, 0.5, 0.5], ["Zn", "2g", 0, 0, 0.3231], ["Zn", "2h", 0.5, 0.5, 0.165]], "relaxed_in": "r²SCAN", "starting_structure": "a calculated one from the Alexandria database"}, "ground_state": {"method": "r²SCAN", "program": "dft", "energy_above_hull_meV_per_atom": 36, "magnetic_order": "antiferromagnetic", "kind_of_order_is_decided_in_this_method": false}, "notes_on_the_results": {"notes": ["The plasma frequency is 6.59 eV in the ab plane and 6.12 along c, with a root mean square of 6.44. On their own k-mesh, these sums have 0.33 states per eV and atom at the Fermi level.", "The resistivity times λ is 10.7 × 10⁻¹⁶ Ω m² in the ab plane and 13.2 along c, with a harmonic mean of 11.4.", "The remaining notes are on the crystal's structure and ground state.", "The magnetic order is undecided, since the lowest states are too close to rank with confidence."]}, "run_times": {"this_property": ["r²SCAN single point with band energies, 12 runs (12 atoms, 576 k-points, spin-polarised): from 24 s (bands at 70 k-points) to 57 s (bands at 320 k-points) on 16 vCPUs (AMD EPYC), summing to 7.7 min.", "BoltzTraP2, band interpolation and Boltzmann transport, 5 runs (12 atoms, 14 bands): from 45 s (135 irreducible k-points) to 90 s (1,932 irreducible k-points) on 4 vCPUs (AMD EPYC), summing to 5.0 min.", "Together these used 2.4 vCPU-hours."]}}